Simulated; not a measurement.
{"formula": "CoNi3Rh2", "space_group": "C2/m", "property": "relaxed structure and formation energy", "method": {"name": "r²SCAN", "program": "dft", "known_error": "On magnetic metals in our tests, it missed measured formation enthalpies by 0.08 eV per atom and volumes by 2% on average. Its competing phases and elements may have used any of our builds. Put on one zero, their energies agreed within 0.13 meV per atom in nine of ten, but about one magnetic run in fifty ended in another state."}, "notes": ["A learned potential took the relaxation's first steps, and DFT finished it. No distortion of lower symmetry was looked for, except any that an order of spins or orbitals brings, so the crystal may be unstable against one.", "The hull is built from a list of measured and predicted phases of these elements, in the same method. Most of those were relaxed by a learned potential and then loosely by DFT, which in a few left the potential's cell as it was.", "In our tests the cohesive energies of 22 transition metals missed by 0.4 eV per atom on average, and a compound carries its elements' errors in proportion.", "The states at the Fermi level are averaged over about 0.1 eV.", "A label such as Ni1 counts that element's sites, in the structure's order.", "The formation energy is relative to ferromagnetic fcc Co (lower in r²SCAN than its usual form), ferromagnetic fcc Ni and fcc Rh.", "Our list of phases has no other structure of this formula, so none was compared.", "r²SCAN puts the magnetic metals Cr, Fe and Co too low in energy beside many of their compounds, so one that has been made can seem unstable, most of all where that element is among its competing phases. In our tests, the formation energies of CoSb, Co₂P, Zr₂Co, HfCo₂, FeGe, FeSi and Cr₃Si lay about 0.1 to 0.2 eV per atom above measured ones, but those of Pt's alloys with Cr or Fe (CrPt₃, FePt, FePt₃ and Fe₃Pt) lay about as far below.", "The calculation leaves out spin–orbit coupling, which is strong on Rh, and can change or remove the moments, and with them the order and any gap.", "r²SCAN can give a metal moments that are too large, or that the real one lacks, and can choose the wrong order."], "values": {"formation_energy_eV_per_atom": 0.037, "energy_above_hull_meV_per_atom": 48, "cohesive_energy_eV_per_atom": 4.89, "band_gap_eV": 0.0, "states_at_fermi_level_per_eV_per_atom": 1.01, "unenhanced_sommerfeld_coefficient_mJ_per_K2_per_mol_of_atoms": 2.39, "density_g_per_cm3": 10.22, "volume_Å3_per_atom": 11.93, "magnetic_order": "ferromagnetic", "kind_of_order_is_decided_in_this_method": true, "net_moment_μB_per_formula_unit": 6.13, "dimensions_of_bonding": 3, "is_polar": false, "nearest_neighbours_Å": {"Ni–Ni": 2.51, "Co–Rh": 2.53, "Ni–Rh": 2.53}, "neighbours": {"Co": "4 Rh at 2.53 Å, 6 Ni (2 at 2.53 and 4 at 2.56 Å) and 2 Co at 2.60 Å [cuboctahedron]", "Ni1": "6 Ni (4 at 2.51 and 2 at 2.60 Å), 2 Rh at 2.53 Å and 4 Co at 2.56 Å [cuboctahedron]", "Ni2": "6 Ni (2 at 2.51, 2 at 2.60 and 2 at 2.64 Å), 1 Co at 2.53 Å and 5 Rh (2 at 2.54 and 3 at 2.59 Å) [anticuboctahedron]", "Rh": "6 Ni (1 at 2.53, 2 at 2.54 and 3 at 2.59 Å), 2 Co at 2.53 Å and 4 Rh (2 at 2.60 and 2 at 2.64 Å) [anticuboctahedron]"}, "lowest_mixture_of_other_formulas": [{"formula": "Ni4Rh", "space_group": "I4/m", "share_of_atoms": 0.625, "formation_energy_eV_per_atom": -0.002, "structure_is_from": "Alexandria"}, {"formula": "Co7Rh6", "space_group": "R-3m", "share_of_atoms": 0.309, "formation_energy_eV_per_atom": -0.029, "structure_is_from": "our own calculations"}, {"formula": "Rh", "share_of_atoms": 0.066}], "energy_above_that_mixture_meV_per_atom": 48}, "structure": {"cell": {"a": 12.541, "b": 2.596, "c": 4.422, "beta": 95.86}, "sites": [["Co", "2a", 0, 0, 0], ["Ni", "2d", 0, 0.5, 0.5], ["Ni", "4i", 0.1629, 0, 0.3884], ["Rh", "4i", 0.3361, 0, 0.1171]], "relaxed_in": "r²SCAN", "before_relaxation": {"source": "a calculated one from the Alexandria database", "space_group": "C2/m", "cell": {"a": 12.688, "b": 2.625, "c": 4.46, "beta": 95.96}, "sites": [["Co", "2a", 0, 0, 0], ["Ni", "2d", 0, 0.5, 0.5], ["Ni", "4i", 0.1633, 0, 0.3902], ["Rh", "4i", 0.3362, 0, 0.1136]]}}, "run_times": {"relaxation_and_ground_state": ["The learned potential PET-OMat, first guess at the structure, which DFT may not use (6 atoms): 8 s on 4 vCPUs (AMD EPYC).", "r²SCAN single point, 10 runs (6 atoms): from 11 s (135 k-points, spin-polarised) to 52 s (675 k-points, spin-polarised, light settings) on 4 vCPUs (AMD EPYC), summing to 5.2 min.", "r²SCAN single point, 21 runs (spin-polarised): from 8 s (6 atoms, 750 k-points, light settings) to 33 s (12 atoms, 378 k-points, light settings) on 16 vCPUs, summing to 6.3 min.", "r²SCAN relaxation, 3 runs (spin-polarised): from 14 s (6 atoms, 540 k-points, 5 steps) to 35 s (12 atoms, 280 k-points, 6 steps) on 16 vCPUs (AMD EPYC), summing to 71 s.", "r²SCAN single point with band energies, 2 runs (6 atoms, 1,200 k-points, spin-polarised): 13 s (bands at 427 k-points) and 19 s (bands at 426 k-points) on 16 vCPUs (AMD EPYC).", "Together these used 2.5 vCPU-hours."]}}